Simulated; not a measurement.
{"formula": "C8H8Cl2CuNO2", "space_group": "P-1", "property": "spin–orbit splittings at the band edges", "method": {"name": "r²SCAN with spin–orbit coupling", "program": "dft", "known_error": "In our tests on 11 semiconductors with no atom heavier than tellurium, r²SCAN's split-off energies were typically 5% under the measured ones (in Carrier and Wei, arXiv:cond-mat/0403409), while its gaps are usually too narrow, and its spin splittings have had only one test against measurement (Sakano et al., arXiv:1205.3005)."}, "notes": ["The bands, and so the gap, were made self-consistent with spin–orbit coupling, with no atom moved.", "The crystal has an inversion, which with time reversal keeps every level twofold, so no band's spins are split.", "Coordinates of k are in the reciprocal axes of the conventional cell.", "The remaining notes are on the crystal's structure and ground state.", "r²SCAN binds monovalent Cu in halides too weakly against divalent Cu and the metal, by 0.3 to 0.5 eV for each Cu atom in our tests against measurement. So it makes the real CuCl, CuBr and CuI unstable, and halides with less Cu too stable.", "r²SCAN+rVV10 puts Cu's and Ag's filled d levels too high, so such a compound's gap is typically 0.6 to 1.1 eV too narrow, and can close."], "values": {"r²SCAN_gap_without_the_coupling_eV": 1.58, "r²SCAN_gap_with_the_coupling_eV": 1.57, "valence_top_at": "zone-boundary point k = (0, 0.5, 0)", "conduction_bottom_at": "zone-boundary point k = (0, 0.5, 0.5)", "valence_spin_splitting_meV": 0, "valence_spin_splitting_coefficient_α_eV_Å": 0, "conduction_spin_splitting_meV": 0, "conduction_spin_splitting_coefficient_α_eV_Å": 0}, "structure": {"cell": {"a": 7.13, "b": 8.536, "c": 8.523, "alpha": 75.99, "beta": 78.73, "gamma": 71.89}, "sites": [["N", "2i", 0.1435, -0.0013, 0.3111], ["H", "2i", 0.0142, 0.0531, 0.8392], ["H", "2i", 0.104, 0.3602, 0.4139], ["H", "2i", 0.1463, 0.4135, 0.717], ["H", "2i", 0.215, 0.7536, 0.9069], ["H", "2i", 0.2221, 0.874, 0.3346], ["H", "2i", 0.2949, 0.0567, 0.4627], ["H", "2i", 0.3185, 0.4856, 0.9908], ["H", "2i", 0.4526, 0.9425, 0.9125], ["Cu", "2i", 0.4784, 0.4765, 0.6953], ["C", "2i", 0.0046, 0.0464, 0.2091], ["C", "2i", 0.0719, 0.2736, 0.3559], ["C", "2i", 0.072, 0.6701, 0.7515], ["C", "2i", 0.104, 0.7887, 0.825], ["C", "2i", 0.1792, 0.1074, 0.3841], ["C", "2i", 0.1841, 0.4936, 0.78], ["C", "2i", 0.303, 0.417, 0.9042], ["C", "2i", 0.3762, 0.2333, 0.9489], ["O", "2i", 0.3397, 0.135, 0.8814], ["O", "2i", 0.4862, 0.1838, 0.0689], ["Cl", "2i", 0.2149, 0.6365, 0.2394], ["Cl", "2i", 0.4925, 0.7122, 0.504]], "relaxed_in": "r²SCAN+rVV10", "starting_structure": "a measured one from the Crystallography Open Database"}, "ground_state": {"method": "r²SCAN+rVV10", "program": "dft", "energy_above_hull_meV_per_atom": 181, "magnetic_order": "none"}, "notes_on_the_results": {"notes": ["Without the coupling, neither edge is a threefold level that lies clear of the other bands, so no split-off energy is given."]}, "run_times": {"this_property": ["r²SCAN single point, 2 runs (44 atoms): 10 s (24 k-points) and 29 s (96 k-points) on 16 vCPUs (Intel Xeon).", "r²SCAN single point with band energies, 2 runs (44 atoms, 24 k-points): 23 s (bands at 52 k-points) and 59 s (bands at 116 k-points) on 16 vCPUs (Intel Xeon).", "r²SCAN+SOC single point with band energies (44 atoms, 24 k-points, with a search for the band edges over many further k-points): 40 s on 16 vCPUs (Intel Xeon).", "Together these used 43 vCPU-minutes."]}}